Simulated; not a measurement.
{"formula": "ScMoGe", "space_group": "P4/nmm", "property": "plasma frequency and Fermi velocity", "method": {"name": "r²SCAN", "program": "The DFT code and BoltzTraP2 26.3.1", "known_error": "In our tests on 28 metals, its plasma frequencies missed the measured ones by 13% in the median and were mostly too high, most of all in the magnets Fe and FeSn, at 1.7 and 2.6 times the measured."}, "notes": ["BoltzTraP2 interpolated the bands from 450 irreducible k-points. The sums over the Fermi surface are at 300 K, without spin–orbit coupling. The plasma frequency is Drude's, unscreened. All electrons are taken to have one mean free path λ, which isn't calculated. Correlations that make electrons heavier are left out."], "caution": "The crystal's structure or ground state is in some doubt; see the notes after the results.", "values": {"plasma_frequency_eV": 4.16, "rms_fermi_velocity_1e5_m_per_s": 3.98, "resistivity_times_mean_free_path_1e-16_ohm_m2": 14.0, "lowest_plasma_frequency_eV": 3.32, "highest_plasma_frequency_eV": 4.52, "resistivity_times_mean_free_path_along_best_axis_1e-16_ohm_m2": 12.4, "resistivity_times_mean_free_path_along_worst_axis_1e-16_ohm_m2": 19.1}, "structure": {"origin_choice": 2, "cell": {"a": 3.799, "c": 7.346}, "sites": [["Sc", "2c", 0.25, 0.25, 0.3555], ["Mo", "2a", 0.75, 0.25, 0], ["Ge", "2c", 0.25, 0.25, 0.7404]], "relaxed_in": "r²SCAN", "starting_structure": "a calculated one from the Alexandria database"}, "ground_state": {"method": "r²SCAN", "program": "dft", "energy_above_hull_meV_per_atom": 52, "magnetic_order": "none"}, "notes_on_the_results": {"notes": ["The plasma frequency is 4.52 eV in the ab plane and 3.32 along c, with a root mean square of 4.16. On their own k-mesh, these sums have 0.74 states per eV and atom at the Fermi level.", "The resistivity times λ is 12.4 × 10⁻¹⁶ Ω m² in the ab plane and 19.1 along c, with a harmonic mean of 14.0.", "The remaining notes are on the crystal's structure and ground state.", "The crystal lies 52 meV per atom above another structure of this formula, one from OQMD in space group Pnma."]}, "run_times": {"this_property": ["r²SCAN single point with band energies, 4 runs (6 atoms, 432 k-points): from 13 s (bands at 75 k-points) to 39 s (bands at 320 k-points) on 4 vCPUs (Intel Xeon), summing to 99 s.", "r²SCAN single point with band energies (6 atoms, 432 k-points, bands at 450 k-points): 12 s on 16 vCPUs (Intel Xeon).", "BoltzTraP2, band interpolation and Boltzmann transport, 3 runs (6 atoms): from 4 s (5 bands, 75 irreducible k-points) to 6 s (6 bands, 450 irreducible k-points) on 4 vCPUs (Intel Xeon), summing to 16 s.", "Together these used 11 vCPU-minutes."]}}